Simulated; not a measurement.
{"material": "amorphous SiO₂/largely crystalline HfO₂ with an oxide layer of 50% Po and 50% Zr", "family": "dipole layers between amorphous silica and largely crystalline hafnia", "design": {"dopant": "Zr", "codopant": "Po", "share": 50}, "added_cations_1e14_per_cm2": {"Po": 3.63, "Zr": 3.63}, "method": "Learned potentials made this structure. NEP89 quenched the two films, and PET-MAD relaxed them, and then, with every mass set to 25 u, melted the middle of the stack at 5000 K, held it at 3200 K for 4.5 ps, cooled it to 1400 K in 9 ps and then to 100 K, and relaxed it. r²SCAN at 500 eV (PAW, Γ point, dipole correction) then relaxed it for up to 12 steps, towards 0.12 eV/Å. Atoms tagged 0 stayed where the potentials put them, and those tagged 2 moved as one body. The undoped stacks' and crystalline oxides' values were calculated beforehand in the DFT code, with the same PAW files. A threshold shift is the vacuum step of a blank, which is the same stack with a layer of HfO₂, less this stack's.", "check_against_measurements": "This method missed its check: for six elements, differences between mean shifts were 0.32 V off, where 0.25 was allowed and predicting no change gives 0.44. That supports a large change's direction, and not its size. The other quantities are unchecked. No measured shift was compared for Po. No measured shift was compared for Zr.", "limits": "There is no silicon channel, gate metal or fixed charge, and the layer was put at the interface by hand. The potentials have no explicit long-range electrostatics. PET-MAD's energies favour large dipoles more than r²SCAN's do, so it probably exaggerates differences between layers. The slab's free faces can set its gap. The melt's height is fixed by an assumed volume for each oxide, which the added thickness mostly repeats.", "note": "This is one small glass. Its step scatters from glass to glass by 0.6 to 1.2 V, depending on the layer, so only the mean of many is a prediction. A state's shares are as the DFT code divides it among the atoms, and another division would give other shares.", "zero_of_the_shifts": "The blank only adds HfO₂ to HfO₂, which should shift nothing, yet its vacuum step lies 0.26 ± 0.05 V from that of the stack with no layer, for an unknown cause. So the zero of these shifts is unsure by about that much, and those from the blank were mostly more negative than the measured ones.", "threshold_shift_of_all_cells_V": {"mean": -0.656, "standard_error": 0.065, "cells": 125, "mean_from_the_stack_with_no_layer": -0.385}, "r2SCAN": {"vacuum_step_hafnia_less_silica_eV": 0.083, "slab_gap_eV": 2.682, "highest_filled_state_shares": {"Si": 0.0, "O": 0.95, "Hf": 0.05, "Zr": 0.0, "Po": 0.0}, "lowest_empty_state_shares": {"Si": 0.04, "O": 0.52, "Hf": 0.01, "Zr": 0.01, "Po": 0.43}, "threshold_shift_V": -1.331, "largest_force_left_eV_per_angstrom": 0.115, "dopants": {"Po": {"effective_coordination_number": 3.69, "oxygen_bond_angstrom": 2.092, "share_of_its_oxygens_on_Si": 0.73, "share_of_its_oxygens_on_Hf": 0.2}, "Zr": {"effective_coordination_number": 5.01, "oxygen_bond_angstrom": 2.075, "share_of_its_oxygens_on_Si": 0.22, "share_of_its_oxygens_on_Hf": 0.78}}, "Si_O_Si_bridges": 39, "oxygens_on_one_Si": 18, "O_O_bonds": 0}, "structure_from_the_learned_potentials": {"cell_angstrom": [10.5, 10.5, 29.0], "elements": "Si O O O O O O Si O Si O O Si O Si Si O O O O O O O Si O Si Si Si O Si O O Si O Si O O O Si Si O O O O O O Si Si O O O O O O Si Si O O O O O Si Si O O O O Si O Si O Si Hf O O Hf O O Hf Hf Hf O O Hf O O Hf O O O O O O Hf Hf O O Hf O O O O O O O O Hf O O Hf O O Hf Hf O O Hf O O O O O O Hf O Hf O O O Hf O O O Hf Hf Hf Hf O O O O O Hf Hf O Zr O O O O O O Zr Zr Po Po O O O O O O Po Po O O Zr O", "tags": "111010101010111010011001010101100011111010010110000111001101001101000001211112221112221121212212111211121112221221221211222121111212212121212222111111111111111111111111", "positions_angstrom": [[6.315, 4.005, 12.445], [2.24, 0.058, 10.521], [10.384, 9.13, 14.271], [4.388, 4.452, 5.92], [9.039, 6.584, 13.955], [7.135, 4.186, 5.853], [1.407, 2.326, 11.413], [8.097, 5.47, 6.229], [5.445, 3.404, 15.667], [2.338, 1.19, 5.664], [6.62, 1.135, 9.64], [5.652, 2.505, 7.297], [5.236, 7.765, 9.519], [5.133, 6.277, 10.112], [10.423, 5.898, 13.311], [0.326, 8.301, 8.289], [7.702, 10.184, 11.831], [5.387, 7.601, 7.898], [7.51, 8.94, 6.831], [7.447, 3.015, 13.039], [3.74, 7.751, 15.432], [2.685, 3.723, 7.632], [7.8, 0.941, 7.422], [0.077, 2.468, 10.422], [9.202, 10.196, 5.276], [4.184, 3.809, 14.664], [0.176, 9.542, 5.607], [7.432, 6.629, 13.727], [9.549, 5.746, 5.528], [2.764, 1.547, 10.917], [8.739, 8.059, 16.458], [5.148, 8.707, 5.636], [6.307, 1.23, 8.069], [0.181, 9.492, 7.221], [2.474, 8.935, 10.398], [3.546, 5.231, 15.148], [9.564, 8.231, 9.302], [3.987, 8.627, 10.006], [6.229, 5.122, 9.729], [5.132, 10.328, 5.892], [9.768, 1.05, 10.653], [1.743, 5.409, 5.692], [5.978, 4.854, 8.134], [1.935, 8.424, 11.83], [0.517, 6.892, 7.499], [3.359, 2.13, 9.534], [2.548, 6.547, 15.251], [0.481, 6.482, 5.925], [0.49, 7.967, 5.139], [2.345, 2.781, 5.207], [3.814, 0.568, 5.347], [6.441, 8.584, 10.368], [1.688, 8.45, 9.102], [5.038, 9.659, 12.473], [2.765, 4.144, 6.062], [6.256, 7.944, 6.567], [6.051, 3.918, 10.815], [7.032, 8.045, 13.03], [8.501, 5.274, 7.804], [3.912, 1.478, 11.999], [6.557, 0.323, 5.229], [7.849, 10.387, 6.16], [6.466, 9.091, 11.975], [10.39, 6.24, 11.722], [1.267, 0.123, 5.035], [0.774, 2.544, 8.971], [5.297, 0.058, 7.518], [2.272, 2.344, 8.378], [1.971, 1.234, 7.248], [5.749, 4.013, 6.743], [7.004, 6.656, 5.948], [4.156, 0.362, 13.154], [9.97, 2.168, 23.53], [1.78, 1.801, 18.073], [7.1, 3.92, 20.344], [5.794, 5.452, 19.783], [9.532, 2.626, 18.722], [3.572, 3.917, 23.957], [2.13, 7.416, 22.435], [4.72, 5.665, 23.523], [6.071, 1.222, 15.942], [7.634, 5.865, 10.176], [5.977, 4.242, 18.183], [9.968, 5.668, 23.538], [5.97, 5.666, 21.938], [6.012, 0.415, 23.904], [9.929, 4.114, 17.458], [1.891, 3.595, 20.32], [8.82, 7.419, 23.965], [3.872, 5.826, 18.827], [8.824, 0.424, 23.965], [2.007, 0.441, 20.291], [8.821, 3.916, 23.96], [4.719, 9.163, 23.528], [0.68, 9.211, 19.87], [0.72, 9.161, 21.953], [0.13, 1.356, 14.014], [9.031, 2.877, 14.274], [9.94, 0.372, 19.936], [0.763, 3.919, 23.903], [6.85, 7.37, 20.151], [2.622, 10.436, 13.694], [10.209, 4.316, 13.577], [3.248, 9.164, 22.141], [9.742, 8.049, 19.313], [1.842, 6.721, 16.699], [3.054, 3.932, 18.776], [8.499, 2.169, 22.141], [0.764, 0.418, 23.903], [7.385, 7.418, 22.431], [1.222, 4.556, 18.016], [3.572, 7.416, 23.956], [9.971, 9.167, 23.54], [8.225, 7.493, 18.242], [8.498, 9.17, 22.154], [3.244, 5.666, 22.14], [0.704, 2.012, 19.821], [0.726, 2.167, 21.947], [6.828, 1.696, 17.887], [7.197, 0.524, 20.299], [0.718, 5.671, 21.951], [3.25, 2.165, 22.146], [6.013, 3.923, 23.903], [5.796, 2.379, 19.685], [3.572, 0.414, 23.959], [5.961, 9.329, 19.849], [4.515, 3.888, 20.294], [0.108, 2.946, 15.932], [1.885, 9.365, 18.195], [7.386, 0.419, 22.437], [1.962, 7.598, 20.209], [8.497, 5.669, 22.15], [6.012, 7.412, 23.899], [8.458, 0.703, 18.577], [7.383, 3.919, 22.431], [3.357, 0.376, 18.44], [4.719, 2.166, 23.536], [7.27, 9.405, 18.322], [5.973, 2.172, 21.953], [1.34, 6.416, 14.113], [0.762, 7.418, 23.913], [5.973, 9.162, 21.946], [2.134, 3.916, 22.43], [2.135, 0.415, 22.432], [6.229, 6.847, 17.582], [8.813, 9.74, 15.482], [2.882, 2.8, 14.761], [4.724, 0.444, 19.897], [8.515, 5.505, 17.897], [9.56, 3.689, 10.582], [4.581, 10.479, 16.825], [9.599, 0.137, 17.042], [2.708, 7.422, 18.362], [6.766, 5.01, 16.562], [9.566, 5.651, 9.732], [0.781, 10.009, 12.733], [4.18, 2.314, 18.291], [6.581, 6.546, 15.118], [4.453, 8.61, 18.53], [6.872, 5.493, 12.752], [4.971, 1.049, 14.31], [8.376, 4.01, 15.838], [8.305, 10.306, 9.877], [1.504, 1.551, 15.607], [4.842, 3.889, 13.182], [7.958, 1.254, 15.168], [5.374, 8.403, 16.428], [6.669, 9.644, 15.558]]}, "structure_after_r2SCAN": {"cell_angstrom": [10.5, 10.5, 29.0], "elements": "Si O O O O O O Si O Si O O Si O Si Si O O O O O O O Si O Si Si Si O Si O O Si O Si O O O Si Si O O O O O O Si Si O O O O O O Si Si O O O O O Si Si O O O O Si O Si O Si Hf O O Hf O O Hf Hf Hf O O Hf O O Hf O O O O O O Hf Hf O O Hf O O O O O O O O Hf O O Hf O O Hf Hf O O Hf O O O O O O Hf O Hf O O O Hf O O O Hf Hf Hf Hf O O O O O Hf Hf O Zr O O O O O O Zr Zr Po Po O O O O O O Po Po O O Zr O", "tags": "111010101010111010011001010101100011111010010110000111001101001101000001211112221112221121212212111211121112221221221211222121111212212121212222111111111111111111111111", "positions_angstrom": [[6.123, 3.738, 12.388], [2.097, -0.053, 10.448], [10.313, 8.775, 14.179], [4.388, 4.452, 5.92], [8.862, 6.22, 13.96], [7.135, 4.186, 5.853], [1.342, 2.219, 11.381], [8.097, 5.47, 6.229], [5.294, 3.056, 15.575], [2.338, 1.19, 5.664], [6.603, 1.087, 9.635], [5.652, 2.505, 7.297], [5.194, 7.709, 9.51], [5.026, 6.217, 10.087], [10.246, 5.569, 13.297], [0.326, 8.301, 8.289], [7.713, 9.989, 11.822], [5.387, 7.601, 7.898], [7.51, 8.94, 6.831], [7.273, 2.728, 12.897], [3.514, 7.344, 15.527], [2.685, 3.723, 7.632], [7.8, 0.941, 7.422], [0.035, 2.386, 10.374], [9.202, 10.196, 5.276], [4.009, 3.421, 14.606], [0.176, 9.542, 5.607], [7.267, 6.346, 13.704], [9.549, 5.746, 5.528], [2.673, 1.399, 10.886], [8.566, 7.656, 16.358], [5.148, 8.707, 5.636], [6.307, 1.23, 8.069], [0.181, 9.492, 7.221], [2.447, 8.845, 10.323], [3.378, 4.857, 15.057], [9.625, 8.285, 9.366], [3.994, 8.643, 9.974], [6.125, 5.05, 9.751], [5.132, 10.328, 5.892], [9.72, 0.966, 10.536], [1.743, 5.409, 5.692], [5.978, 4.854, 8.134], [1.867, 8.212, 11.671], [0.517, 6.892, 7.499], [3.318, 2.05, 9.546], [2.353, 6.133, 15.232], [0.481, 6.482, 5.925], [0.49, 7.967, 5.139], [2.345, 2.781, 5.207], [3.814, 0.568, 5.347], [6.438, 8.439, 10.351], [1.762, 8.381, 8.966], [5.027, 9.41, 12.452], [2.765, 4.144, 6.062], [6.256, 7.944, 6.567], [5.877, 3.787, 10.744], [7.041, 7.792, 12.968], [8.501, 5.274, 7.804], [3.837, 1.195, 11.931], [6.557, 0.323, 5.229], [7.849, 10.387, 6.16], [6.473, 8.892, 11.967], [10.219, 6.055, 11.732], [1.267, 0.123, 5.035], [0.767, 2.559, 8.945], [5.297, 0.058, 7.518], [2.272, 2.344, 8.378], [1.971, 1.234, 7.248], [5.749, 4.013, 6.743], [7.004, 6.656, 5.948], [4.048, 0.072, 13.085], [9.816, 1.724, 23.404], [1.572, 1.261, 17.841], [6.944, 3.48, 20.2], [5.649, 5.034, 19.681], [9.367, 2.177, 18.601], [3.418, 3.473, 23.831], [1.975, 6.972, 22.309], [4.566, 5.221, 23.397], [5.942, 0.822, 15.867], [7.541, 5.75, 10.214], [5.786, 3.825, 18.054], [9.814, 5.224, 23.413], [5.816, 5.222, 21.812], [5.858, -0.029, 23.778], [9.723, 3.685, 17.36], [1.769, 3.132, 20.187], [8.666, 6.975, 23.839], [3.731, 5.432, 18.72], [8.669, -0.02, 23.839], [1.865, 0.025, 20.141], [8.667, 3.472, 23.834], [4.564, 8.719, 23.403], [0.541, 8.78, 19.756], [0.565, 8.717, 21.827], [-0.028, 0.994, 13.848], [8.854, 2.492, 14.161], [9.803, -0.065, 19.802], [0.609, 3.475, 23.777], [6.726, 6.945, 20.035], [2.523, 10.108, 13.567], [10.021, 3.975, 13.441], [3.093, 8.72, 22.015], [9.6, 7.624, 19.201], [1.6, 6.2, 16.661], [2.929, 3.552, 18.668], [8.345, 1.725, 22.015], [0.609, -0.026, 23.777], [7.231, 6.974, 22.306], [1.036, 3.99, 17.907], [3.417, 6.972, 23.83], [9.816, 8.723, 23.414], [8.072, 7.075, 18.163], [8.344, 8.726, 22.028], [3.09, 5.222, 22.014], [0.557, 1.586, 19.691], [0.572, 1.723, 21.822], [6.681, 1.28, 17.784], [7.055, 0.08, 20.174], [0.564, 5.226, 21.826], [3.096, 1.721, 22.021], [5.858, 3.478, 23.778], [5.626, 1.955, 19.593], [3.418, -0.03, 23.834], [5.814, 8.904, 19.751], [4.366, 3.475, 20.182], [-0.099, 2.54, 15.811], [1.731, 8.932, 18.06], [7.232, -0.025, 22.311], [1.828, 7.169, 20.062], [8.343, 5.225, 22.024], [5.857, 6.968, 23.773], [8.306, 0.274, 18.483], [7.229, 3.475, 22.306], [3.22, -0.073, 18.334], [4.564, 1.722, 23.41], [7.096, 8.971, 18.193], [5.818, 1.728, 21.827], [1.167, 6.057, 14.068], [0.608, 6.974, 23.787], [5.818, 8.718, 21.82], [1.98, 3.472, 22.305], [1.981, -0.029, 22.306], [6.058, 6.428, 17.525], [8.66, 9.316, 15.37], [2.721, 2.415, 14.815], [4.585, 0.016, 19.784], [8.324, 5.099, 17.782], [9.476, 3.583, 10.474], [4.431, 10.074, 16.704], [9.424, -0.25, 16.9], [2.571, 7.027, 18.222], [6.569, 4.633, 16.471], [9.47, 5.557, 9.784], [0.655, 9.719, 12.68], [3.979, 1.883, 18.201], [6.369, 6.294, 15.058], [4.316, 8.216, 18.431], [6.66, 5.228, 12.734], [4.82, 0.776, 14.251], [8.177, 3.618, 15.714], [8.234, 10.232, 9.874], [1.306, 1.162, 15.592], [4.653, 3.553, 13.107], [7.806, 0.867, 15.008], [5.252, 8.002, 16.375], [6.518, 9.281, 15.467]]}, "run_times": ["melt and quench of 2 cells with the learned potential PET-MAD, 64 runs (168 atoms): 2,238 to 5,325 s each on 4 vCPUs (AMD EPYC, Intel Xeon).", "r²SCAN relaxation, 127 runs (168 atoms): 553 to 5,381 s each on 16 vCPUs (AMD EPYC, Intel Xeon).", "HSE06 single point, 4 runs (168 atoms): 785 to 1,457 s each on 16 vCPUs (AMD EPYC, Intel Xeon)."]}